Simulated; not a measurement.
{"series": "Ions by the loss of X from Sn(tBu)X2, in the gas", "what_changes": "the ligand X", "about": "These values are gathered from the members' own records, and the series may have further members that aren't given here. A pair of members is compared in the methods that have both. The methods disagree on it if two put it in opposite orders, each by more than any stated margin, and it's otherwise too close to tell if one is within that margin. Signs are counted likewise. A percentage is null where the mean size is within the margin. Agreement between methods doesn't show that they're right.", "quantities": [{"quantity": "the threshold at 0 K of dissociative attachment, with the electron on what is lost, in eV", "methods_and_checks": ["A threshold is the least energy that an electron has to bring for the parts at rest, with no barrier or resonance calculated, and a negative one means that the step gives out energy. Single points in PySCF, in a triple-zeta basis with diffuse functions (quadruple zeta for CCSD(T)), on ωB97X-D3(BJ) structures, with a shared spin–orbit shift and, unless the value is vertical, zero-point energy. A member may never have been made. Each ion has the lowest form that any start reached. Other isomers weren't searched for, and may lie lower. Thresholds of attachment aren't checked against measurements."], "members": [{"member": "e⁻ + SnH2(tBu) → SnH(tBu) + H⁻ (X = H)", "ωB97M-V": 1.3, "PBE0-D3(BJ)": 1.46, "r²SCAN-D4": 1.5, "B2GP-PLYP-D3(BJ)": 1.43, "CCSD(T)": 1.31}, {"member": "e⁻ + SnMe2(tBu) → SnMe(tBu) + CH3⁻ (X = Me)", "ωB97M-V": 1.7, "PBE0-D3(BJ)": 1.84, "r²SCAN-D4": 1.83, "B2GP-PLYP-D3(BJ)": 1.7, "CCSD(T)": 1.66}, {"member": "e⁻ + Sn(tBu)(NMe2)2 → Sn(tBu)(NMe2) + NMe2⁻ (X = NMe2, dimethylamido)", "ωB97M-V": 0.73, "PBE0-D3(BJ)": 0.78, "r²SCAN-D4": 0.79, "B2GP-PLYP-D3(BJ)": 0.71}], "agreement": {"margin": 0.05, "all methods": {"on_each_member's_sign": {"agree": 3, "disagree": 0}, "on_each_pair's_order": {"agree": 3, "disagree": 0}}, "PBE0-D3(BJ) against ωB97M-V": {"on_each_member's_sign": {"agree": 3, "disagree": 0}, "on_each_pair's_order": {"agree": 3, "disagree": 0}, "mean_difference": 0.117, "mean_absolute_difference_as_percent_of_the_mean_size": 9.4, "mean_absolute_difference_in_changes_between_members_as_percent_of_their_mean_size": 11.3}, "r²SCAN-D4 against ωB97M-V": {"on_each_member's_sign": {"agree": 3, "disagree": 0}, "on_each_pair's_order": {"agree": 3, "disagree": 0}, "mean_difference": 0.13, "mean_absolute_difference_as_percent_of_the_mean_size": 10.5, "mean_absolute_difference_in_changes_between_members_as_percent_of_their_mean_size": 14.4}, "B2GP-PLYP-D3(BJ) against ωB97M-V": {"on_each_member's_sign": {"agree": 3, "disagree": 0}, "on_each_pair's_order": {"agree": 3, "disagree": 0}, "mean_difference": 0.0367, "mean_absolute_difference_as_percent_of_the_mean_size": 4.0, "mean_absolute_difference_in_changes_between_members_as_percent_of_their_mean_size": 15.5}, "CCSD(T) against ωB97M-V": {"on_each_member's_sign": {"agree": 2, "disagree": 0}, "on_each_pair's_order": {"agree": 1, "disagree": 0}, "mean_difference": -0.015, "mean_absolute_difference_as_percent_of_the_mean_size": 1.7, "mean_absolute_difference_in_changes_between_members_as_percent_of_their_mean_size": 12.5}}}, {"quantity": "the threshold at 0 K of dissociative ionisation, in eV", "methods_and_checks": ["A threshold is the least energy that an electron has to bring for the parts at rest, with no barrier or resonance calculated, and a negative one means that the step gives out energy. Single points in PySCF, in a triple-zeta basis with diffuse functions (quadruple zeta for CCSD(T)), on ωB97X-D3(BJ) structures, with a shared spin–orbit shift and, unless the value is vertical, zero-point energy. A member may never have been made. Each ion has the lowest form that any start reached. Other isomers weren't searched for, and may lie lower. The check that follows covers only the members that are marked as within it. On 16 measured thresholds of dissociative ionisation (of halomethanes, three hydrides and three carbonyls), ωB97M-V is off by a mean of 0.25 eV (2.1%), which passes the limit of 3% that was set beforehand, as do its trends."], "members": [{"member": "e⁻ + SnH2(tBu) → SnH(tBu)⁺ + H + 2 e⁻ (X = H)", "ωB97M-V": 9.45, "PBE0-D3(BJ)": 9.29, "r²SCAN-D4": 9.36, "B2GP-PLYP-D3(BJ)": 9.32, "CCSD(T)": 9.56}, {"member": "e⁻ + SnMe2(tBu) → SnMe(tBu)⁺ + CH3 + 2 e⁻ (X = Me)", "ωB97M-V": 8.9, "PBE0-D3(BJ)": 8.74, "r²SCAN-D4": 8.62, "B2GP-PLYP-D3(BJ)": 8.78, "CCSD(T)": 8.99}, {"member": "e⁻ + Sn(tBu)(NMe2)2 → Sn(tBu)(NMe2)⁺ + NMe2 + 2 e⁻ (X = NMe2, dimethylamido)", "ωB97M-V": 8.19, "PBE0-D3(BJ)": 7.99, "r²SCAN-D4": 7.92, "B2GP-PLYP-D3(BJ)": 8.1}], "agreement": {"margin": 0.05, "all methods": {"on_each_member's_sign": {"agree": 3, "disagree": 0}, "on_each_pair's_order": {"agree": 3, "disagree": 0}}, "PBE0-D3(BJ) against ωB97M-V": {"on_each_member's_sign": {"agree": 3, "disagree": 0}, "on_each_pair's_order": {"agree": 3, "disagree": 0}, "mean_difference": -0.173, "mean_absolute_difference_as_percent_of_the_mean_size": 2.0, "mean_absolute_difference_in_changes_between_members_as_percent_of_their_mean_size": 3.2}, "r²SCAN-D4 against ωB97M-V": {"on_each_member's_sign": {"agree": 3, "disagree": 0}, "on_each_pair's_order": {"agree": 3, "disagree": 0}, "mean_difference": -0.213, "mean_absolute_difference_as_percent_of_the_mean_size": 2.4, "mean_absolute_difference_in_changes_between_members_as_percent_of_their_mean_size": 15.1}, "B2GP-PLYP-D3(BJ) against ωB97M-V": {"on_each_member's_sign": {"agree": 3, "disagree": 0}, "on_each_pair's_order": {"agree": 3, "disagree": 0}, "mean_difference": -0.113, "mean_absolute_difference_as_percent_of_the_mean_size": 1.3, "mean_absolute_difference_in_changes_between_members_as_percent_of_their_mean_size": 3.2}, "CCSD(T) against ωB97M-V": {"on_each_member's_sign": {"agree": 2, "disagree": 0}, "on_each_pair's_order": {"agree": 1, "disagree": 0}, "mean_difference": 0.1, "mean_absolute_difference_as_percent_of_the_mean_size": 1.1, "mean_absolute_difference_in_changes_between_members_as_percent_of_their_mean_size": 3.6}}}, {"quantity": "the threshold at 0 K of dissociative attachment, with the electron on what remains, in eV", "methods_and_checks": ["A threshold is the least energy that an electron has to bring for the parts at rest, with no barrier or resonance calculated, and a negative one means that the step gives out energy. Single points in PySCF, in a triple-zeta basis with diffuse functions (quadruple zeta for CCSD(T)), on ωB97X-D3(BJ) structures, with a shared spin–orbit shift and, unless the value is vertical, zero-point energy. A member may never have been made. Each ion has the lowest form that any start reached. Other isomers weren't searched for, and may lie lower. Thresholds of attachment aren't checked against measurements."], "members": [{"member": "e⁻ + SnH2(tBu) → SnH(tBu)⁻ + H (X = H)", "ωB97M-V": 0.98, "PBE0-D3(BJ)": 0.9, "r²SCAN-D4": 0.9, "B2GP-PLYP-D3(BJ)": 0.88, "CCSD(T)": 0.9}, {"member": "e⁻ + SnMe2(tBu) → SnMe(tBu)⁻ + CH3 (X = Me)", "ωB97M-V": 0.86, "PBE0-D3(BJ)": 0.81, "r²SCAN-D4": 0.63, "B2GP-PLYP-D3(BJ)": 0.77, "CCSD(T)": 0.77}, {"member": "e⁻ + Sn(tBu)(NMe2)2 → Sn(tBu)(NMe2)⁻ + NMe2 (X = NMe2, dimethylamido)", "ωB97M-V": 0.55, "PBE0-D3(BJ)": 0.5, "r²SCAN-D4": 0.43, "B2GP-PLYP-D3(BJ)": 0.59}], "agreement": {"margin": 0.05, "all methods": {"on_each_member's_sign": {"agree": 3, "disagree": 0}, "on_each_pair's_order": {"agree": 3, "disagree": 0}}, "PBE0-D3(BJ) against ωB97M-V": {"on_each_member's_sign": {"agree": 3, "disagree": 0}, "on_each_pair's_order": {"agree": 3, "disagree": 0}, "mean_difference": -0.06, "mean_absolute_difference_as_percent_of_the_mean_size": 7.5, "mean_absolute_difference_in_changes_between_members_as_percent_of_their_mean_size": 7.0}, "r²SCAN-D4 against ωB97M-V": {"on_each_member's_sign": {"agree": 3, "disagree": 0}, "on_each_pair's_order": {"agree": 3, "disagree": 0}, "mean_difference": -0.143, "mean_absolute_difference_as_percent_of_the_mean_size": 18.0, "mean_absolute_difference_in_changes_between_members_as_percent_of_their_mean_size": 34.9}, "B2GP-PLYP-D3(BJ) against ωB97M-V": {"on_each_member's_sign": {"agree": 3, "disagree": 0}, "on_each_pair's_order": {"agree": 3, "disagree": 0}, "mean_difference": -0.05, "mean_absolute_difference_as_percent_of_the_mean_size": 9.6, "mean_absolute_difference_in_changes_between_members_as_percent_of_their_mean_size": 32.6}, "CCSD(T) against ωB97M-V": {"on_each_member's_sign": {"agree": 2, "disagree": 0}, "on_each_pair's_order": {"agree": 1, "disagree": 0}, "mean_difference": -0.085, "mean_absolute_difference_as_percent_of_the_mean_size": 9.2, "mean_absolute_difference_in_changes_between_members_as_percent_of_their_mean_size": 8.3}}}]}